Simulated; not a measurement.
{"material": "amorphous Sc₂O₃ on SiGe₃", "family": "amorphous insulators on silicon, germanium and other cubic channels", "design": {"channel": "SiGe3", "host": "Sc", "guest": null, "share": 0.5, "nitrogen": 0}, "what": "one periodic stack of amorphous Sc₂O₃ and SiGe₃(001), with two interfaces", "formula": "Sc50Ge64O91Si24", "method": "A stack is periodic, with two abrupt interfaces on SiGe₃(001), and has no native oxide, interlayer, hydrogen or fixed charge. The insulator has just enough extra anions to take the electrons of the faces' cut bonds. The channel is an unstrained, ordered cell of eight atoms, and not a random alloy. The insulator was melted and quenched between the faces by the learned potential PET-MAD, with every mass set to 25 u, under restraints that keep the channel whole, its back bonds free of anions, the anions apart and the film unpolarised. Then r²SCAN relaxed it for up to about eight steps at one k-point, with the channel's inner planes held, and lined up the two sides by the potentials at their atoms. The insulator's edges are medians over 6 cells of the glass alone, which PET-MAD quenched and r²SCAN relaxed. They are from PBE0 with 1/ε∞ of exact exchange, in one snapshot of PET-MAD's zero-point and 300 K vibrations. The channel's edges are HSE06's at r²SCAN's lattice, with the valence edge raised as spin–orbit coupling raises r²SCAN's. The code is our DFT code, but for the channel's lattice and spin–orbit shift and the glass's ε∞, which are VASP's.", "check_against_measurements": {"summary": "This method failed its check, against internal photoemission from one group on 12 channels and photoemission from seven groups on silicon. Between channels, a change in the insulator's conduction edge over the channel's valence edge was 0.68 eV off (root mean square), where 0.5 was allowed and predicting no change gives 0.70. A change of insulator was 0.69 eV off for electrons, against 0.64, and 0.87 for holes, against 0.92. Without silica, both were about twice as far off as predicting no change. Against internal photoemission, the conduction edges of insulators other than silica lay 0.5 eV too low on silicon, on average, and 0.5 eV too high on germanium. Barriers for holes were 0.7 eV too high on average, and Al₂O₃'s and HfO₂'s on silicon 0.9 to 2.3 eV too high. Nine of the alloy channels weren't compared, SiGe among them. The channel's gap, which the barrier for electrons subtracts, is unchecked, as are the density, the permittivity and the bonds.", "properties": {}}, "caveats": ["The potential feels no long-range field, and it sets where the ions near the interface end up, and so the interface's dipole. Melting eight pairs again in r²SCAN moved their mean barriers by up to 0.7 eV, and the standard errors leave that out.", "A stack has a gap if r²SCAN gives it over 0.3 eV at its one k-point. The others are averaged in, and the mean is unsound if they are the majority.", "By our own rule, a cell is partly crystallised if its cations' strongest Bragg peak is over half a perfect crystal's. Glassy ones have 0.15 to 0.4 of it, and some lie between.", "The hybrid's gaps of these glasses can miss those of real films by about 2 eV either way. Silica's is 9.9 eV against a measured 8.9 (Afanas'ev and Stesmans, 2000)."], "this_stack": {"electron_barrier_ev": 2.297, "hole_barrier_ev": 2.663, "r2scan_gap_at_one_k_point_ev": 0.975}, "mean_of_all_stacks": {"electron_barrier_ev": 2.177, "hole_barrier_ev": 2.783, "percent_with_a_gap": 90.0}, "partly_crystallised": false, "strongest_bragg_peak_of_the_cations": 0.259, "mean_atom_of_the_channel_faces": {"bonds_to_insulator_anions": 2.062, "bonds_to_insulator_cations": 0.0, "bonds_along_the_face": 0.0, "share_with_under_four_bonds": 0.0}, "largest_force_left_ev_angstrom": 0.052, "quench_ps": 13.8, "structure_from_learned_potential": {"lattice_angstrom": [[11.229, 0.0, 0.0], [0.0, 11.229, 0.0], [0.0, 0.0, 31.317]], "sites_fractional": [["Ge", 0.9806, 0.9801, 0.436], ["Ge", 0.2474, 0.2791, 0.4529], ["Ge", 0.0121, 0.4995, 0.4464], ["Ge", 0.2209, 0.7291, 0.4621], ["Ge", 0.5167, 0.9899, 0.4491], ["Ge", 0.7321, 0.2031, 0.4508], ["Ge", 0.4852, 0.4828, 0.4471], ["Ge", 0.7693, 0.776, 0.4457], ["Ge", 0.3667, 0.1196, 0.4117], ["Ge", 0.3679, 0.6306, 0.4049], ["Ge", 0.8642, 0.1193, 0.3964], ["Ge", 0.8739, 0.6216, 0.4047], ["Si", 0.1255, 0.376, 0.399], ["Si", 0.1289, 0.8591, 0.403], ["Si", 0.6272, 0.3624, 0.4081], ["Si", 0.6263, 0.8719, 0.3987], ["Si", 0.2473, 0.9955, 0.3621], ["Si", 0.2518, 0.5015, 0.3586], ["Si", 0.7431, 0.9946, 0.3553], ["Si", 0.7457, 0.4932, 0.3622], ["Ge", 0.9987, 0.25, 0.3579], ["Ge", 0.9995, 0.746, 0.3583], ["Ge", 0.4963, 0.2449, 0.3624], ["Ge", 0.4972, 0.7467, 0.3585], ["Ge", 0.1264, 0.1236, 0.3137], ["Ge", 0.3736, 0.3764, 0.3137], ["Ge", 0.1264, 0.6236, 0.3137], ["Ge", 0.3736, 0.8764, 0.3137], ["Ge", 0.6264, 0.1236, 0.3137], ["Ge", 0.8736, 0.3764, 0.3137], ["Ge", 0.6264, 0.6236, 0.3137], ["Ge", 0.8736, 0.8764, 0.3137], ["Ge", 0.0014, 0.9986, 0.2679], ["Ge", 0.2486, 0.2514, 0.2679], ["Ge", 0.0014, 0.4986, 0.2679], ["Ge", 0.2486, 0.7514, 0.2679], ["Ge", 0.5014, 0.9986, 0.2679], ["Ge", 0.7486, 0.2514, 0.2679], ["Ge", 0.5014, 0.4986, 0.2679], ["Ge", 0.7486, 0.7514, 0.2679], ["Ge", 0.3736, 0.1236, 0.2231], ["Ge", 0.3736, 0.6236, 0.2231], ["Ge", 0.8736, 0.1236, 0.2231], ["Ge", 0.8736, 0.6236, 0.2231], ["Si", 0.1264, 0.3764, 0.2231], ["Si", 0.1264, 0.8764, 0.2231], ["Si", 0.6264, 0.3764, 0.2231], ["Si", 0.6264, 0.8764, 0.2231], ["Si", 0.2486, 0.9986, 0.1793], ["Si", 0.2486, 0.4986, 0.1793], ["Si", 0.7486, 0.9986, 0.1793], ["Si", 0.7486, 0.4986, 0.1793], ["Ge", 0.0014, 0.2514, 0.1793], ["Ge", 0.0014, 0.7514, 0.1793], ["Ge", 0.5014, 0.2514, 0.1793], ["Ge", 0.5014, 0.7514, 0.1793], ["Ge", 0.1264, 0.1236, 0.1345], ["Ge", 0.3736, 0.3764, 0.1345], ["Ge", 0.1264, 0.6236, 0.1345], ["Ge", 0.3736, 0.8764, 0.1345], ["Ge", 0.6264, 0.1236, 0.1345], ["Ge", 0.8736, 0.3764, 0.1345], ["Ge", 0.6264, 0.6236, 0.1345], ["Ge", 0.8736, 0.8764, 0.1345], ["Ge", 0.0093, 0.9985, 0.0834], ["Ge", 0.2479, 0.252, 0.0838], ["Ge", 0.0043, 0.4974, 0.0885], ["Ge", 0.2582, 0.7489, 0.0894], ["Ge", 0.4956, 0.0082, 0.0881], ["Ge", 0.7565, 0.2495, 0.0849], ["Ge", 0.5025, 0.4994, 0.0878], ["Ge", 0.7532, 0.7525, 0.0886], ["Ge", 0.3799, 0.1336, 0.0353], ["Ge", 0.3804, 0.6266, 0.0427], ["Ge", 0.8881, 0.1251, 0.0336], ["Ge", 0.8845, 0.6282, 0.0444], ["Si", 0.1312, 0.3884, 0.0395], ["Si", 0.1616, 0.8834, 0.0423], ["Si", 0.6382, 0.3933, 0.0432], ["Si", 0.6357, 0.8921, 0.0489], ["Si", 0.3045, 0.9716, 0.9897], ["Si", 0.2416, 0.527, 0.9971], ["Si", 0.7224, 0.0261, 0.9982], ["Si", 0.7796, 0.493, 0.9979], ["Ge", 0.9934, 0.2928, 0.9854], ["Ge", 0.0472, 0.7357, 0.0059], ["Ge", 0.5333, 0.2619, 0.995], ["Ge", 0.5154, 0.7669, 0.0052], ["O", 0.0462, 0.8308, 0.7348], ["Sc", 0.7765, 0.0272, 0.5304], ["Sc", 0.3234, 0.8851, 0.5329], ["Sc", 0.5406, 0.6048, 0.7411], ["O", 0.9498, 0.4361, 0.8497], ["O", 0.1511, 0.8969, 0.8592], ["O", 0.4926, 0.5471, 0.8745], ["O", 0.5337, 0.7175, 0.6917], ["Sc", 0.5996, 0.8619, 0.7226], ["Sc", 0.9462, 0.2861, 0.5313], ["O", 0.4931, 0.2712, 0.7004], ["O", 0.9007, 0.6424, 0.5857], ["O", 0.366, 0.2657, 0.7782], ["O", 0.1658, 0.8327, 0.5022], ["O", 0.9656, 0.6467, 0.9008], ["Sc", 0.4797, 0.4245, 0.668], ["O", 0.1361, 0.0819, 0.7745], ["O", 0.3006, 0.0863, 0.7014], ["O", 0.1406, 0.6223, 0.9781], ["O", 0.3819, 0.8493, 0.5916], ["O", 0.7523, 0.1245, 0.5805], ["O", 0.7316, 0.9524, 0.953], ["O", 0.7761, 0.7926, 0.7191], ["O", 0.1434, 0.5611, 0.7338], ["Sc", 0.7596, 0.762, 0.5638], ["O", 0.8108, 0.2057, 0.4995], ["Sc", 0.8936, 0.2765, 0.8788], ["O", 0.1021, 0.045, 0.6581], ["O", 0.5995, 0.743, 0.9584], ["Sc", 0.5823, 0.6557, 0.8393], ["O", 0.8649, 0.5434, 0.6687], ["O", 0.4226, 0.5681, 0.625], ["Sc", 0.0962, 0.9151, 0.9187], ["O", 0.9874, 0.0379, 0.8981], ["Sc", 0.7752, 0.1466, 0.6983], ["O", 0.5359, 0.9333, 0.6585], ["Sc", 0.7686, 0.1458, 0.7976], ["O", 0.2647, 0.8959, 0.7664], ["O", 0.108, 0.5903, 0.6397], ["O", 0.9876, 0.8183, 0.9613], ["O", 0.8137, 0.828, 0.8891], ["O", 0.0427, 0.147, 0.5592], ["O", 0.1412, 0.3638, 0.7881], ["O", 0.9053, 0.9162, 0.5601], ["O", 0.1836, 0.3079, 0.5047], ["O", 0.4207, 0.0276, 0.8278], ["Sc", 0.8376, 0.7213, 0.9383], ["Sc", 0.0759, 0.9843, 0.5318], ["O", 0.6047, 0.4969, 0.7905], ["O", 0.8651, 0.3656, 0.5808], ["O", 0.768, 0.5613, 0.9536], ["Sc", 0.3573, 0.0926, 0.8822], ["O", 0.0092, 0.3391, 0.9291], ["O", 0.2421, 0.0032, 0.9437], ["O", 0.7047, 0.7861, 0.6248], ["O", 0.7036, 0.2571, 0.7508], ["Sc", 0.5237, 0.3391, 0.7576], ["Sc", 0.117, 0.7035, 0.6916], ["Sc", 0.5295, 0.7086, 0.5082], ["O", 0.7798, 0.181, 0.9142], ["O", 0.899, 0.1022, 0.744], ["O", 0.9559, 0.4188, 0.4886], ["O", 0.2984, 0.1331, 0.6142], ["Sc", 0.0672, 0.0534, 0.8379], ["Sc", 0.5061, 0.4974, 0.5731], ["O", 0.1309, 0.8874, 0.5882], ["Sc", 0.1946, 0.2181, 0.659], ["Sc", 0.6113, 0.2069, 0.8926], ["Sc", 0.8104, 0.0094, 0.8964], ["Sc", 0.1691, 0.9611, 0.7155], ["Sc", 0.2487, 0.4994, 0.5167], ["O", 0.1556, 0.5739, 0.5616], ["O", 0.3156, 0.4645, 0.9603], ["O", 0.7284, 0.3009, 0.8446], ["Sc", 0.4055, 0.4292, 0.9059], ["O", 0.2535, 0.0445, 0.5335], ["O", 0.8812, 0.4546, 0.7643], ["O", 0.6876, 0.0566, 0.8486], ["O", 0.6404, 0.1421, 0.654], ["O", 0.6655, 0.9155, 0.5567], ["O", 0.7619, 0.6274, 0.8362], ["Sc", 0.9531, 0.4828, 0.6173], ["O", 0.7074, 0.7321, 0.4952], ["O", 0.3538, 0.4013, 0.4632], ["O", 0.5598, 0.8241, 0.8652], ["O", 0.2296, 0.4438, 0.8741], ["O", 0.5851, 0.3838, 0.6112], ["O", 0.8589, 0.3738, 0.9952], ["Sc", 0.0366, 0.2194, 0.7612], ["Sc", 0.3413, 0.0649, 0.7718], ["Sc", 0.0635, 0.4915, 0.8952], ["O", 0.4159, 0.8803, 0.9761], ["O", 0.1344, 0.3348, 0.6069], ["O", 0.6269, 0.4824, 0.7029], ["Sc", 0.9757, 0.9619, 0.6256], ["O", 0.5352, 0.5282, 0.4987], ["O", 0.8268, 0.2931, 0.6685], ["Sc", 0.2628, 0.9533, 0.6263], ["O", 0.9533, 0.8912, 0.8106], ["O", 0.5592, 0.7623, 0.7796], ["O", 0.5118, 0.0593, 0.9122], ["O", 0.4184, 0.2644, 0.8711], ["Sc", 0.1278, 0.8205, 0.7978], ["O", 0.2964, 0.3818, 0.667], ["O", 0.8286, 0.9993, 0.6602], ["O", 0.985, 0.7914, 0.6488], ["O", 0.8642, 0.8949, 0.4644], ["O", 0.2305, 0.8317, 0.6742], ["O", 0.4119, 0.4836, 0.7336], ["O", 0.1105, 0.2857, 0.71], ["Sc", 0.0667, 0.7112, 0.5907], ["Sc", 0.2435, 0.4072, 0.7306], ["Sc", 0.5725, 0.9384, 0.8146], ["O", 0.4643, 0.887, 0.4888], ["Sc", 0.6806, 0.9869, 0.6211], ["O", 0.7145, 0.9779, 0.7695], ["Sc", 0.041, 0.5103, 0.7858], ["O", 0.0314, 0.0674, 0.4777], ["O", 0.9368, 0.1797, 0.8246], ["O", 0.5752, 0.6725, 0.567], ["Sc", 0.5073, 0.7541, 0.629], ["Sc", 0.9056, 0.7277, 0.8466], ["O", 0.5352, 0.3149, 0.9414], ["O", 0.6369, 0.0807, 0.4722], ["Sc", 0.769, 0.4574, 0.816], ["O", 0.6316, 0.1352, 0.9912], ["Sc", 0.7897, 0.4254, 0.7097], ["Sc", 0.826, 0.7197, 0.6645], ["Sc", 0.7274, 0.2741, 0.6135], ["Sc", 0.5631, 0.8887, 0.9232], ["Sc", 0.8791, 0.9133, 0.7516], ["Sc", 0.2671, 0.3093, 0.8329], ["O", 0.338, 0.6792, 0.5023], ["O", 0.1352, 0.5903, 0.4682], ["O", 0.3467, 0.4213, 0.5614], ["O", 0.5003, 0.0145, 0.7431], ["Sc", 0.477, 0.0975, 0.6857], ["O", 0.2018, 0.1589, 0.8564], ["Sc", 0.2434, 0.4815, 0.6143], ["Sc", 0.2139, 0.2084, 0.5626], ["O", 0.0569, 0.6639, 0.8157]]}, "structure_after_r2scan": {"lattice_angstrom": [[11.229, 0.0, 0.0], [0.0, 11.229, 0.0], [0.0, 0.0, 31.317]], "sites_fractional": [["Ge", 0.9788, 0.981, 0.4367], ["Ge", 0.2488, 0.2745, 0.4526], ["Ge", 0.0103, 0.4946, 0.4484], ["Ge", 0.2159, 0.7298, 0.4583], ["Ge", 0.514, 0.9884, 0.4484], ["Ge", 0.7287, 0.2014, 0.4515], ["Ge", 0.4806, 0.4783, 0.4474], ["Ge", 0.768, 0.7779, 0.4466], ["Ge", 0.3657, 0.1177, 0.4114], ["Ge", 0.3681, 0.6298, 0.4057], ["Ge", 0.8631, 0.1201, 0.3975], ["Ge", 0.8715, 0.6192, 0.4071], ["Si", 0.1237, 0.3729, 0.4005], ["Si", 0.1229, 0.8601, 0.4023], ["Si", 0.6233, 0.3602, 0.409], ["Si", 0.6267, 0.8727, 0.3989], ["Si", 0.2454, 0.9942, 0.3615], ["Si", 0.2503, 0.4996, 0.359], ["Si", 0.744, 0.9955, 0.3552], ["Si", 0.7445, 0.4925, 0.3625], ["Ge", 0.9981, 0.2496, 0.3577], ["Ge", 0.9962, 0.7426, 0.3584], ["Ge", 0.4955, 0.2432, 0.362], ["Ge", 0.4972, 0.7465, 0.3584], ["Ge", 0.1264, 0.1236, 0.3137], ["Ge", 0.3736, 0.3764, 0.3137], ["Ge", 0.1264, 0.6236, 0.3137], ["Ge", 0.3736, 0.8764, 0.3137], ["Ge", 0.6264, 0.1236, 0.3137], ["Ge", 0.8736, 0.3764, 0.3137], ["Ge", 0.6264, 0.6236, 0.3137], ["Ge", 0.8736, 0.8764, 0.3137], ["Ge", 0.0014, 0.9986, 0.2679], ["Ge", 0.2486, 0.2514, 0.2679], ["Ge", 0.0014, 0.4986, 0.2679], ["Ge", 0.2486, 0.7514, 0.2679], ["Ge", 0.5014, 0.9986, 0.2679], ["Ge", 0.7486, 0.2514, 0.2679], ["Ge", 0.5014, 0.4986, 0.2679], ["Ge", 0.7486, 0.7514, 0.2679], ["Ge", 0.3736, 0.1236, 0.2231], ["Ge", 0.3736, 0.6236, 0.2231], ["Ge", 0.8736, 0.1236, 0.2231], ["Ge", 0.8736, 0.6236, 0.2231], ["Si", 0.1264, 0.3764, 0.2231], ["Si", 0.1264, 0.8764, 0.2231], ["Si", 0.6264, 0.3764, 0.2231], ["Si", 0.6264, 0.8764, 0.2231], ["Si", 0.2486, 0.9986, 0.1793], ["Si", 0.2486, 0.4986, 0.1793], ["Si", 0.7486, 0.9986, 0.1793], ["Si", 0.7486, 0.4986, 0.1793], ["Ge", 0.0014, 0.2514, 0.1793], ["Ge", 0.0014, 0.7514, 0.1793], ["Ge", 0.5014, 0.2514, 0.1793], ["Ge", 0.5014, 0.7514, 0.1793], ["Ge", 0.1264, 0.1236, 0.1345], ["Ge", 0.3736, 0.3764, 0.1345], ["Ge", 0.1264, 0.6236, 0.1345], ["Ge", 0.3736, 0.8764, 0.1345], ["Ge", 0.6264, 0.1236, 0.1345], ["Ge", 0.8736, 0.3764, 0.1345], ["Ge", 0.6264, 0.6236, 0.1345], ["Ge", 0.8736, 0.8764, 0.1345], ["Ge", 0.0043, 0.0018, 0.0844], ["Ge", 0.2445, 0.2523, 0.0851], ["Ge", 0.0005, 0.499, 0.0892], ["Ge", 0.2544, 0.7508, 0.0904], ["Ge", 0.4915, 0.0105, 0.0887], ["Ge", 0.7541, 0.2498, 0.0849], ["Ge", 0.4991, 0.501, 0.089], ["Ge", 0.7492, 0.7548, 0.0899], ["Ge", 0.3709, 0.1336, 0.0357], ["Ge", 0.372, 0.6239, 0.044], ["Ge", 0.8804, 0.1221, 0.0328], ["Ge", 0.8772, 0.6304, 0.0458], ["Si", 0.1249, 0.3857, 0.0411], ["Si", 0.1516, 0.8842, 0.0442], ["Si", 0.6302, 0.3912, 0.0444], ["Si", 0.6274, 0.8894, 0.0502], ["Si", 0.2883, 0.9726, 0.9917], ["Si", 0.231, 0.5247, 0.9996], ["Si", 0.7109, 0.0229, 0.9997], ["Si", 0.7703, 0.4944, 0.0008], ["Ge", 0.9825, 0.294, 0.9883], ["Ge", 0.0388, 0.7373, 0.0085], ["Ge", 0.5239, 0.2595, 0.9974], ["Ge", 0.4997, 0.7681, 0.0084], ["O", 0.0216, 0.8324, 0.7346], ["Sc", 0.7565, 0.0256, 0.5308], ["Sc", 0.318, 0.8682, 0.5314], ["Sc", 0.5097, 0.603, 0.7435], ["O", 0.9332, 0.4298, 0.8514], ["O", 0.13, 0.8934, 0.859], ["O", 0.4755, 0.5417, 0.8767], ["O", 0.5126, 0.714, 0.6933], ["Sc", 0.5699, 0.8629, 0.7237], ["Sc", 0.9385, 0.2814, 0.5353], ["O", 0.4634, 0.2675, 0.6993], ["O", 0.8744, 0.6371, 0.5855], ["O", 0.3544, 0.2517, 0.7818], ["O", 0.1617, 0.8323, 0.4997], ["O", 0.9578, 0.6402, 0.9016], ["Sc", 0.4573, 0.4223, 0.6672], ["O", 0.1069, 0.0767, 0.775], ["O", 0.2699, 0.0934, 0.7059], ["O", 0.1311, 0.6225, 0.9827], ["O", 0.3567, 0.8308, 0.5917], ["O", 0.7353, 0.1203, 0.5817], ["O", 0.7142, 0.9498, 0.9545], ["O", 0.7483, 0.7974, 0.7215], ["O", 0.1098, 0.5614, 0.733], ["Sc", 0.7399, 0.7633, 0.5639], ["O", 0.8054, 0.2039, 0.5009], ["Sc", 0.874, 0.2717, 0.8804], ["O", 0.0829, 0.0422, 0.6553], ["O", 0.5741, 0.7378, 0.9608], ["Sc", 0.5641, 0.6497, 0.8408], ["O", 0.8276, 0.5456, 0.6719], ["O", 0.4072, 0.5668, 0.6254], ["Sc", 0.0802, 0.9139, 0.9187], ["O", 0.9711, 0.0375, 0.8995], ["Sc", 0.74, 0.1426, 0.7], ["O", 0.5071, 0.9282, 0.6564], ["Sc", 0.7449, 0.1446, 0.7992], ["O", 0.2423, 0.8933, 0.7651], ["O", 0.0758, 0.5786, 0.6387], ["O", 0.9797, 0.815, 0.9628], ["O", 0.8089, 0.8249, 0.8922], ["O", 0.0314, 0.1371, 0.5598], ["O", 0.1222, 0.3609, 0.7873], ["O", 0.8801, 0.9112, 0.5606], ["O", 0.1944, 0.2803, 0.5055], ["O", 0.4033, 0.0187, 0.8284], ["Sc", 0.8365, 0.7131, 0.9395], ["Sc", 0.0616, 0.9735, 0.5327], ["O", 0.5841, 0.4992, 0.7924], ["O", 0.8503, 0.3574, 0.5842], ["O", 0.755, 0.5604, 0.9564], ["Sc", 0.3399, 0.0875, 0.8822], ["O", 0.9944, 0.3336, 0.9319], ["O", 0.2264, 0.9994, 0.9453], ["O", 0.6806, 0.7865, 0.6251], ["O", 0.6755, 0.2563, 0.7529], ["Sc", 0.498, 0.3345, 0.7562], ["Sc", 0.0864, 0.7037, 0.6903], ["Sc", 0.5232, 0.7028, 0.5058], ["O", 0.7621, 0.1766, 0.9169], ["O", 0.8697, 0.1041, 0.7453], ["O", 0.971, 0.4173, 0.4945], ["O", 0.3017, 0.1239, 0.6221], ["Sc", 0.0476, 0.0507, 0.8378], ["Sc", 0.4927, 0.4984, 0.5732], ["O", 0.0962, 0.8737, 0.5892], ["Sc", 0.175, 0.2118, 0.66], ["Sc", 0.5934, 0.2003, 0.8943], ["Sc", 0.7949, 0.0056, 0.8976], ["Sc", 0.1486, 0.9589, 0.7141], ["Sc", 0.2428, 0.509, 0.5158], ["O", 0.1472, 0.5791, 0.5613], ["O", 0.298, 0.4616, 0.9613], ["O", 0.7084, 0.2968, 0.8475], ["Sc", 0.3868, 0.4224, 0.9068], ["O", 0.2394, 0.0194, 0.5477], ["O", 0.8568, 0.4469, 0.7662], ["O", 0.6688, 0.0526, 0.8517], ["O", 0.6125, 0.1387, 0.6533], ["O", 0.6424, 0.9161, 0.5569], ["O", 0.745, 0.6221, 0.8397], ["Sc", 0.9143, 0.4892, 0.6206], ["O", 0.7013, 0.7332, 0.4955], ["O", 0.3466, 0.4021, 0.4639], ["O", 0.5505, 0.8176, 0.8682], ["O", 0.2139, 0.4366, 0.8748], ["O", 0.5674, 0.3833, 0.6125], ["O", 0.8503, 0.3755, 0.9988], ["Sc", 0.0126, 0.2166, 0.7609], ["Sc", 0.3257, 0.062, 0.7706], ["Sc", 0.0498, 0.4834, 0.8956], ["O", 0.3999, 0.8815, 0.9807], ["O", 0.1328, 0.3183, 0.6042], ["O", 0.5943, 0.4746, 0.7067], ["Sc", 0.9499, 0.9568, 0.6259], ["O", 0.5284, 0.5227, 0.4995], ["O", 0.7958, 0.2896, 0.6713], ["Sc", 0.2383, 0.9451, 0.6204], ["O", 0.9299, 0.8879, 0.8113], ["O", 0.5344, 0.7609, 0.7818], ["O", 0.4912, 0.0535, 0.9146], ["O", 0.4001, 0.2584, 0.8732], ["Sc", 0.1052, 0.8191, 0.7964], ["O", 0.2722, 0.3859, 0.6669], ["O", 0.8028, 0.9966, 0.6617], ["O", 0.9551, 0.785, 0.6503], ["O", 0.8624, 0.8963, 0.466], ["O", 0.2036, 0.8281, 0.6723], ["O", 0.3808, 0.4805, 0.7375], ["O", 0.0849, 0.2831, 0.7091], ["Sc", 0.0424, 0.7017, 0.5902], ["Sc", 0.2121, 0.4134, 0.7282], ["Sc", 0.5553, 0.931, 0.8181], ["O", 0.4582, 0.8851, 0.4875], ["Sc", 0.655, 0.9838, 0.621], ["O", 0.6881, 0.979, 0.772], ["Sc", 0.0167, 0.5057, 0.7866], ["O", 0.0375, 0.063, 0.4784], ["O", 0.9139, 0.1753, 0.8264], ["O", 0.5606, 0.6722, 0.5658], ["Sc", 0.4859, 0.7494, 0.6294], ["Sc", 0.8892, 0.724, 0.8475], ["O", 0.5193, 0.309, 0.9438], ["O", 0.6308, 0.0808, 0.4733], ["Sc", 0.7451, 0.4533, 0.8178], ["O", 0.6215, 0.133, 0.9946], ["Sc", 0.7592, 0.4207, 0.7124], ["Sc", 0.7934, 0.7229, 0.6676], ["Sc", 0.7061, 0.2685, 0.6143], ["Sc", 0.5471, 0.8845, 0.9258], ["Sc", 0.855, 0.9155, 0.7525], ["Sc", 0.2498, 0.3035, 0.8324], ["O", 0.3325, 0.6788, 0.5027], ["O", 0.1305, 0.5926, 0.4677], ["O", 0.3339, 0.4266, 0.5612], ["O", 0.4752, 0.0146, 0.7383], ["Sc", 0.4392, 0.097, 0.6787], ["O", 0.1839, 0.1539, 0.8566], ["Sc", 0.2229, 0.4766, 0.6124], ["Sc", 0.2067, 0.1958, 0.5638], ["O", 0.0366, 0.6607, 0.8154]]}, "definitions": "The barrier for holes is the channel's valence edge less the insulator's, and that for electrons is the insulator's conduction edge less the channel's. By our own rule, the glass's valence edge passes over one filled level for every 20 anions, which in oxides usually puts it 0.2 to 0.7 eV under the highest, and with nitrogen can put it further. Its conduction edge passes over up to as many empty levels that are spread over fewer than ten atoms.", "run_times": ["r²SCAN and HSE06 on the channel's crystal in our DFT code (8 atoms): 227 s on 16 vCPUs (AMD EPYC).", "melt, quench and vibrations of the glass with PET-MAD, 6 runs (105 atoms): 959 to 2,937 s each on 4 vCPUs (AMD EPYC, Intel Xeon).", "r²SCAN relaxation of the glass in our DFT code, 6 runs (105 atoms): 75 to 466 s each on 16 vCPUs (AMD EPYC, Intel Xeon).", "levels of the glass in our DFT code, once with HSE06 and twice with dielectric-dependent PBE0, 6 runs (105 atoms): 253 to 497 s each on 16 vCPUs (AMD EPYC).", "melt and quench of the insulator on the channel with PET-MAD, 10 runs (229 atoms): 1,100 to 5,242 s each on 16 vCPUs (AMD EPYC).", "r²SCAN relaxation of the stack in our DFT code, 10 runs (229 atoms): 213 to 710 s each on 16 vCPUs (AMD EPYC, Intel Xeon)."]}